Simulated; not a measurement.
{"formula": "Dy4Bi2S9", "space_group": "Pnma", "property": "band gap", "method": {"name": "HSE06, without phonons or spin–orbit coupling, but for the values that name the coupling", "program": "our DFT code", "known_error": "In our tests on six semiconductors with 4f electrons in the core, HSE06's gap was narrower than the measured one, mostly an edge of absorption, by 0.35 eV on average and by up to 0.6."}, "notes": ["HSE06's band edges were sought on its k-mesh, at points where the ground state's bands lie at or near their edges, and where its own levels pointed to a narrower gap. So a place that symmetry doesn't fix is usually taken from those bands, and is only rough.", "Real 4f levels can lie within the gap, and absorb light below it.", "Coordinates of k are in the reciprocal axes of the conventional cell.", "The remaining notes are on the crystal's structure and ground state.", "Dy is calculated as trivalent, with its 4f electrons held in the core, so their moment and levels are left out. Its PAW file is pslibrary's, regenerated with an added f projector that was set by agreement with VASP.", "The ground state's values with spin–orbit coupling are our DFT code's without it, plus the changes that VASP finds in r²SCAN, since our DFT code can't add it with our PAW files that hold 4f electrons in the core."], "caution": "The crystal's structure or ground state is in some doubt; see the notes after the results.", "values": {"band_gap_eV": 1.69, "gap_type": "indirect", "valence_top_at": "near k = (0, 0.12, 0)", "conduction_bottom_at": "Γ", "least_direct_gap_eV": 1.73, "least_direct_gap_at": "Γ", "band_gap_with_spin_orbit_eV": 1.67, "least_direct_gap_with_spin_orbit_eV": 1.7}, "structure": {"cell": {"a": 28.126, "b": 3.813, "c": 12.531}, "sites": [["Dy", "4c", 0.059, 0.25, 0.2416], ["Dy", "4c", 0.1884, 0.25, 0.1166], ["Dy", "4c", 0.303, 0.25, 0.9343], ["Dy", "4c", 0.3188, 0.25, 0.264], ["Bi", "4c", 0.0654, 0.25, 0.5688], ["Bi", "4c", 0.4337, 0.25, 0.4382], ["S", "4c", 0.139, 0.25, 0.9015], ["S", "4c", 0.1482, 0.25, 0.3283], ["S", "4c", 0.163, 0.25, 0.5948], ["S", "4c", 0.2561, 0.25, 0.7394], ["S", "4c", 0.2701, 0.25, 0.4703], ["S", "4c", 0.3836, 0.25, 0.6283], ["S", "4c", 0.4255, 0.25, 0.2119], ["S", "4c", 0.4639, 0.25, 0.8909], ["S", "4c", 0.4942, 0.25, 0.6206]], "relaxed_in": "r²SCAN", "starting_structure": "a calculated one from the Materials Project"}, "ground_state": {"method": "r²SCAN", "program": "our DFT code", "energy_above_hull_meV_per_atom": 49, "band_gap_eV": 1.26, "band_gap_with_spin_orbit_eV": 1.24, "magnetic_order_without_4f_moments": "none"}, "notes_on_the_results": {"notes": ["At their nearest, the two edges' k-points lie 0.21 Å⁻¹ apart.", "The gap with spin–orbit coupling is HSE06's, less the 0.02 eV that the coupling takes from the gap in VASP's r²SCAN on this structure. That is only an estimate. The least direct gap with it is estimated in the same way. The coupling can't be added in our DFT code, since our PAW files with 4f electrons in the core are only scalar-relativistic.", "The remaining notes are on the crystal's structure and ground state.", "The crystal's relaxation moved far from the starting structure."]}, "run_times": {"this_property": ["Our DFT code, HSE06 single point with band energies (60 atoms, 6 k-points, bands at 5 k-points): 47 min on 32 vCPUs (Intel Xeon)."]}}